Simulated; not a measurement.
{"formula": "V2C", "space_group": "P-3m1", "property": "Raman spectrum", "method": {"name": "harmonic modes at Γ, from force constants by perturbation theory in r²SCAN", "program": "The DFT code, with our own scripts for the modes and their symmetries", "known_error": "In our tests on 8 metals, half of 23 measured Raman lines were met within 2.1%, but three were 13 to 15% off."}, "notes": ["The lines' areas aren't calculated.", "The k-points can move a metal's low modes far: in our tests a denser mesh raised one by half in one metal, and made a large imaginary one real in another.", "The remaining notes are on the crystal's structure and ground state.", "A real form can lie above another if it is made at high pressure or temperature. DFT can also misrank two forms, as r²SCAN puts rutile above anatase, and hcp Co above bcc."], "caution": "Some of these results are doubtful; see the notes after them.", "structure": {"cell": {"a": 2.877, "c": 4.502}, "sites": [["V", "2d", "1/3", "2/3", 0.2543], ["C", "1a", 0, 0, 0]], "relaxed_in": "r²SCAN", "starting_structure": "a calculated one from the Materials Project"}, "values": {"lines_allowed_by_symmetry": 2, "strongest_line_cm-1": null, "strongest_line_percent_of_area": null, "strongest_line_efficiency_1e-9_per_cm_per_sr": null, "total_efficiency_1e-9_per_cm_per_sr": null, "lines": [{"frequency_cm-1": 216, "symmetry": "Eg", "kinetic_energy_and_motion": "V 100%"}, {"frequency_cm-1": 381, "symmetry": "A1g", "kinetic_energy_and_motion": "V 100%"}], "optical_modes_by_where_symmetry_allows_them": {"Raman": "A1g + Eg", "infrared": "A2u + Eu"}}, "ground_state": {"method": "r²SCAN", "program": "dft", "energy_above_hull_meV_per_atom": 12, "magnetic_order": "none"}, "notes_on_the_results": {"notes": ["In r²SCAN the crystal has no gap, so any laser would be in resonance.", "A separate calculation of its harmonic spectrum, by frozen waves, found no imaginary mode at its own wavevectors.", "The remaining notes are on the crystal's structure and ground state.", "The crystal lies 12 meV per atom above another structure of this formula, one built by analogy with a form of Nb₂C, in space group Pnma."]}, "run_times": {"this_property": ["r²SCAN DFPT Γ-point phonons with their ground state (3 atoms, 7,605 k-points): 96 s on 16 vCPUs (AMD EPYC)."]}}